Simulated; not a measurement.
{"formula": "Cr2RhPuO8", "space_group": "Cmmm", "property": "magnetic ground state among collinear orders", "method": {"name": "r²SCAN+U (U = 1 eV on Cr)", "program": "dft", "known_error": "On oxides and halides with a U in our tests, it told rightly whether a magnet has a net moment or is an antiferromagnet in 158 of 184, missed measured ordered moments by 0.3 μB on average, and gave an order to 10 of 11 that really have none."}, "notes": ["The moments are spins alone, and a site's is that within a sphere whose radius is about 0.4 of its atom's shortest bond. That holds only a third to three quarters of a 4d or 5d ion's spin.", "A label such as O1 counts that element's sites, in the structure's order.", "The values with spin–orbit coupling rest on a further run, with no atom moved and the spins started along c. All the others leave it out. A small change in an actinide's spin doesn't show that the coupling matters little.", "A partly filled 5f shell has several states in r²SCAN, and a calculation can end in one that is up to 0.1 eV per atom above the lowest, with another gap and another ranking of the magnetic orders.", "The moments on plutonium are the spins alone, without the orbital moment, which opposes the spin and is usually as large or larger. The real moments on plutonium, and their order, may be quite different, or they may vanish.", "The fillings of the 5f orbitals in these states weren't compared, so some of the difference between them may not be a coupling of the spins.", "r²SCAN puts the filled 5f levels of plutonium too high and the empty ones too low, so the real gap may be much wider than r²SCAN's, as it was by 1.5 to 2 eV in our tests of three dioxides.", "The magnetic orders were compared without spin–orbit coupling, which is strong on Rh, and can change which is lowest."], "caution": "Some of these results are doubtful; see the notes after them.", "values": {"magnetic_order": "ferrimagnetic", "kind_of_order_is_decided_in_this_method": true, "net_moment_μB_per_formula_unit": 7.0, "magnetisation_T": 0.62, "site_moments_μB": {"Cr": 2.26, "Rh": -0.31, "Pu": 2.46, "O1": -0.19, "O2": -0.09, "O3": -0.12}, "with_spin_orbit": {"sizes_of_spin_moments_μB": {"Cr": 2.27, "Rh": 0.3, "Pu": 2.26, "O": {"from": 0.07, "to": 0.18}}, "net_spin_moment_μB_per_formula_unit": 6.9}, "without_it_on_the_same_k_points": {"sizes_of_spin_moments_μB": {"Cr": 2.26, "Rh": 0.31, "Pu": 2.46, "O": 0.13}, "net_spin_moment_μB_per_formula_unit": 7.0}, "list_of_orders": [{"order": "parallel spins on Cr and Pu with Rh opposed", "energy_meV_per_magnetic_atom": 0}, {"order": "spins opposed in none of the Cr–Cr pairs at 2.94 Å, none at 3.17 Å, all of the Cr–Pu pairs at 3.61 Å, none at 3.67 Å and all of the Cr–Cr pairs at 4.64 Å", "energy_meV_per_magnetic_atom": 41}, {"order": "spins opposed in none of the Cr–Cr pairs at 2.94 Å, none at 3.17 Å, none of the Cr–Pu pairs at 3.61 Å, all at 3.67 Å and all of the Cr–Cr pairs at 4.64 Å", "energy_meV_per_magnetic_atom": 44}, {"order": "Cr opposed to Pu (spins opposed in none of the Cr–Cr pairs at 2.94 Å, none at 3.17 Å, all of the Cr–Pu pairs at 3.61 Å, all at 3.67 Å and none of the Cr–Cr pairs at 4.64 Å) (2.0 μB on Pu)", "energy_meV_per_magnetic_atom": 86}, {"order": "spins opposed in all of the Cr–Cr pairs at 2.94 Å, none at 3.17 Å, half of the Cr–Pu pairs at 3.61 Å, half at 3.67 Å and half of the Cr–Cr pairs at 4.64 Å", "energy_meV_per_magnetic_atom": 103}]}, "structure": {"cell": {"a": 6.498, "b": 6.624, "c": 6.112}, "sites": [["Cr", "4k", 0, 0, 0.2408], ["Rh", "2b", 0.5, 0, 0], ["Pu", "2c", 0.5, 0, 0.5], ["O", "4g", 0.1957, 0, 0], ["O", "4h", 0.1834, 0, 0.5], ["O", "8n", 0, 0.2955, 0.2418]], "relaxed_in": "r²SCAN+U (U = 1 eV on Cr)", "starting_structure": "a calculated one from the Alexandria database"}, "ground_state": {"method": "r²SCAN+U", "program": "dft", "energy_above_hull_meV_per_atom": 62}, "notes_on_the_results": {"notes": ["By their coarse meshes of k-points, the list's energies can be several meV off.", "This is the lowest state found from 22 collinear starts. The list's distances and energies, per Cr or Pu atom, are from rougher runs with fewer k-points, on the structure relaxed from parallel spins. With the two compared states relaxed and with the full k-points, the best other state whose large spins aren't parallel (spins opposed in none of the Cr–Cr pairs at 2.94 Å, none at 3.17 Å, none of Cr–Pu at 3.61 Å, all at 3.67 Å and all of Cr–Cr at 4.64 Å) lies 39 meV per Cr or Pu atom higher. The list leaves out further states, from +46 up.", "The electrons with a U may settle in several states, and this is the lowest that a search found in this cell."]}}